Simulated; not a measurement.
{"formula": "Au4Sn2GeBi", "space_group": "I4/mmm", "property": "Mössbauer parameters", "of": {"nucleus": "197Au"}, "method": {"name": "r²SCAN", "program": "dft", "known_error": "Those of linear gold(I) were 11 to 38% too small, and those of square-planar gold(III) up to 1.9 mm/s off, most of all where the measured one is near zero."}, "notes": ["Spin–orbit coupling is left out, which can move the gradients at and beside Au, Sn and Bi. In our tests it moved some heavy elements' by next to nothing, and Bi's in Bi₂Se₃ by over half.", "The line was fitted to shifts from −1.47 to +2.45 mm/s, so one outside that range may be further off."], "values": {"sites": {"Au1": {"isomer_shift_mm_per_s": null, "quadrupole_splitting_mm_per_s": 0.8, "Vzz_1e21_V_per_m2": 6.93, "asymmetry": 0.76, "Vzz_axis": "at right angles to c (towards a neighbouring Ge)"}, "Au2": {"isomer_shift_mm_per_s": null, "quadrupole_splitting_mm_per_s": -0.36, "Vzz_1e21_V_per_m2": -3.42, "asymmetry": 0, "Vzz_axis": "along c (towards a neighbouring Ge)"}}}, "structure": {"cell": {"a": 5.699, "c": 11.253}, "sites": [["Au", "4c", 0, 0.5, 0], ["Au", "4e", 0, 0, 0.2317], ["Sn", "4d", 0, 0.5, 0.25], ["Ge", "2a", 0, 0, 0], ["Bi", "2b", 0, 0, 0.5]], "relaxed_in": "r²SCAN", "starting_structure": "a calculated one from the Alexandria database"}, "ground_state": {"method": "r²SCAN", "program": "dft", "energy_above_hull_meV_per_atom": 91, "magnetic_order": "none"}, "notes_on_the_results": {"notes": ["The parameters are for atoms at rest. Velocities are for the γ ray of 77.3 keV. The splitting has the sign of eQVzz, for the ground level's tabulated quadrupole moment Q of +547 mb (Stone, IAEA, INDC(NDS)-0833, 2021). A site's number counts its element's sites in the structure's order.", "At Au1 the isomer shift comes out as +4.61 mm/s.", "At Au2 the isomer shift comes out as +4.89 mm/s.", "By Löwdin's projections in the DFT code, Au1's d orbitals hold 9.62 electrons, and dxy + dx²−y² − (dxz + dyz)/2 − dz² is −0.01, with z along the axis of Vzz; Au2's d orbitals hold 9.61 electrons, and dxy + dx²−y² − (dxz + dyz)/2 − dz² is +0.02, with z along the axis of Vzz. These counts move charge from anions to cations, so they compare only between sites with like neighbours, and to about 0.03 electron. A positive imbalance makes Vzz more positive, but uneven p orbitals, which aren't counted, often outweigh it.", "The isomer shift is against a source in Pt, from the density at the nucleus by a straight line that is fitted to the measured shifts of 12 sites. It misses those by nearly a fifth of their range, so the shift isn't given as a value.", "The remaining notes are on the crystal's structure and ground state.", "The crystal's relaxation began in space group Fmmm with 8 atoms in the primitive cell, and ended within 0.03 Å of the higher symmetry of space group I4/mmm."]}, "run_times": {"this_property": ["r²SCAN single point with electric field gradients (8 atoms, 2,000 k-points): 73 s on 4 vCPUs (Intel Xeon).", "r²SCAN single point with electric field gradients on a coarser k-mesh as a check (8 atoms, 1,024 k-points): 95 s on 4 vCPUs (Intel Xeon).", "r²SCAN single point (8 atoms, 432 k-points): 38 s on 4 vCPUs (AMD EPYC).", "Together these used 14 vCPU-minutes."]}}